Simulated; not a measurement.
{"formula": "Hf3Mn2In", "space_group": "P4/mmm", "property": "magnetic ground state among collinear orders", "method": {"name": "r²SCAN", "program": "dft", "known_error": "On metals of V to Ni other than oxides and halides in our tests, it told rightly whether a magnet has a net moment or is an antiferromagnet in 82 of 96, made strong magnets' net moments 14% too large on average, and gave moments to 13 of 22 that have no magnetic order. Its competing phases and elements may have used any of our builds. Put on one zero, their energies agreed within 0.13 meV per atom in nine of ten, but about one magnetic run in fifty ended in another state."}, "notes": ["The values leave out spin–orbit coupling."], "structure": {"cell": {"a": 3.226, "c": 10.176}, "sites": [["Hf", "1a", 0, 0, 0], ["Hf", "2g", 0, 0, 0.2971], ["Mn", "2h", 0.5, 0.5, 0.1616], ["In", "1d", 0.5, 0.5, 0.5]], "relaxed_in": "r²SCAN", "starting_structure": "a calculated one from the Alexandria database"}, "values": {"magnetic_order": "none", "kind_of_order_is_decided_in_this_method": true, "net_moment_μB_per_formula_unit": 0.0}, "ground_state": {"method": "r²SCAN", "program": "dft", "energy_above_hull_meV_per_atom": 107}, "notes_on_the_results": {"notes": ["This is the lowest state found from 15 collinear starts. With the two compared states relaxed and with the full k-points, this state lies 37 meV per Mn below the state whose large Mn spins are parallel."]}}